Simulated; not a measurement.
{"formula": "CuGa2(SeO3)4", "space_group": "P2_1/c", "property": "orbital make-up of the electronic states", "method": {"name": "r²SCAN+U+rVV10 (U = 3 eV on Cu), with Löwdin's projections of the states", "program": "our DFT code", "known_error": "In our tests on eleven compounds of Cr to Ni, VASP's U, which acts on other orbitals than our DFT code's, gave the d states 1 to 9 points more of the valence edge, in one made the lowest empty state another band's, and moved the d states' centre up by up to 0.4 eV and the anion's p down by up to 0.6 in the five where those were compared, while another choice of orbitals often changes a share by 10 to 60% of itself."}, "notes": ["Our DFT code projects the states on free atoms' orbitals, made orthogonal by Löwdin's method, and our own script averages over energy, so counts and shares are approximate.", "A shell's centre is the mean energy of the middle 80% of its filled states, over all its element's atoms, and its marks are the means around their 10% and 90% points. Its count includes its share of the bonds, so a formally empty shell has one too.", "What a shell has below the lowest energy that is counted, as in the 2s bands of N, O and F, is left out, so its count can be short.", "Energies are from the valence-band top, and states are counted down to −12 eV, or −17 for Ga 4s. A shell may have gaps between its marks, so its centre is a mean and needn't be a level. Weight in a distant band can pull a mark far out, and the centre too.", "The U lowers the filled states of the shell that it acts on and raises the empty ones, so these figures depend on its size.", "The shares of the highest filled and the lowest empty state are means over any states that are degenerate with them. Those within 0.3 eV can differ, since a flatter band nearby can outweigh that state.", "The rest of the states lies in shells that aren't named, such as most elements' outer s, or in no orbital, as between the atoms. Most metals' empty p shells aren't projected on, so their neighbours' counts and shares take in part of that weight.", "These states are calculated without spin–orbit coupling, which would split Se 4p.", "The remaining notes are on the crystal's structure and ground state.", "In our tests on ten oxides and oxychlorides of divalent Cu, the gap in r²SCAN with a U missed measured ones by 0.4 eV on average, and was from 1.0 too narrow to 0.4 too wide.", "r²SCAN+U+rVV10 can choose the wrong magnetic order, or give one to a crystal that really has none."], "caution": "The crystal's structure or ground state is in some doubt; see the notes after the results.", "structure": {"cell": {"a": 16.79, "b": 4.558, "c": 14.825, "beta": 115.59}, "sites": [["Cu", "2a", 0, 0, 0], ["Cu", "2b", 0.5, 0, 0], ["Ga", "4e", 0.0799, 0.0798, 0.7282], ["Ga", "4e", 0.4178, 0.6023, 0.1508], ["Se", "4e", 0.1084, 0.6063, 0.903], ["Se", "4e", 0.1812, 0.5632, 0.6605], ["Se", "4e", 0.3181, 0.0913, 0.9843], ["Se", "4e", 0.393, 0.1307, 0.2986], ["O", "4e", 0.0116, 0.7536, 0.8987], ["O", "4e", 0.0424, 0.1102, 0.3014], ["O", "4e", 0.094, 0.7121, 0.1432], ["O", "4e", 0.1271, 0.1006, 0.0475], ["O", "4e", 0.1449, 0.6309, 0.3506], ["O", "4e", 0.1798, 0.1907, 0.2449], ["O", "4e", 0.3164, 0.6783, 0.5643], ["O", "4e", 0.3535, 0.1046, 0.7111], ["O", "4e", 0.3704, 0.5728, 0.422], ["O", "4e", 0.4079, 0.2008, 0.557], ["O", "4e", 0.4562, 0.5834, 0.757], ["O", "4e", 0.4914, 0.2265, 0.887]], "relaxed_in": "r²SCAN+U+rVV10 (U = 3 eV on Cu)", "starting_structure": "a calculated one from the Materials Project"}, "values": {"filled_shells": {"Cu 3d": {"electrons_per_atom": 9.2, "centre_eV": -3.09, "lower_mark_eV": -5.3, "upper_mark_eV": -1.1}, "Ga 4s": {"electrons_per_atom": 0.5, "centre_eV": -6.75, "lower_mark_eV": -11.0, "upper_mark_eV": -3.0}, "Ga 4p": {"electrons_per_atom": 0.8, "centre_eV": -4.66, "lower_mark_eV": -8.5, "upper_mark_eV": -1.6}, "Se 4p": {"electrons_per_atom": 2.1, "centre_eV": -4.84, "lower_mark_eV": -7.1, "upper_mark_eV": -1.5}, "O 2p": {"electrons_per_atom": 4.9, "centre_eV": -2.93, "lower_mark_eV": -6.7, "upper_mark_eV": -0.7}}, "shares_within_0.3_eV_of_the_valence_band_top_percent": {"O 2p": 73, "Cu 3d": 15, "Se 4p": 5, "Ga 4p": 1, "the rest": 7}, "shares_within_0.3_eV_of_the_conduction_band_bottom_percent": {"Cu 3d": 66, "O 2p": 23, "Se 4p": 3, "the rest": 6}, "shares_of_the_highest_filled_state_percent": {"O 2p": 73, "Cu 3d": 13, "Se 4p": 6, "the rest": 8}, "shares_of_the_lowest_empty_state_percent": {"Cu 3d": 67, "O 2p": 22, "Se 4p": 4, "the rest": 7}}, "ground_state": {"method": "r²SCAN+U+rVV10", "program": "our DFT code", "energy_above_hull_meV_per_atom": 0, "magnetic_order": "antiferromagnetic", "kind_of_order_is_decided_in_this_method": false}, "notes_on_the_results": {"notes": ["The remaining notes are on the crystal's structure and ground state.", "The magnetic order is undecided, since the lowest states are too close to rank with confidence.", "The gap depends on the order: in r²SCAN+U+rVV10 and on the same k-points, another state, with a net moment of 0.5 μB per formula unit, has a gap that is 0.07 eV narrower.", "The electrons with a U may settle in several states, and this is the lowest that a search found in this cell."]}, "run_times": {"this_property": ["Our DFT code, r²SCAN+U+rVV10 single point with density of states (76 atoms, 54 k-points, 240-point k-mesh for the density of states, spin-polarised): 15 min on 32 vCPUs (AMD EPYC)."]}}